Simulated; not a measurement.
{"formula": "InTi4S8", "space_group": "R-3m", "property": "orbital make-up of the electronic states", "method": {"name": "r²SCAN, with Löwdin's projections of the states", "program": "our DFT code", "known_error": "In our tests on 61 crystals, our DFT code and VASP agreed within 0.05 eV on a centre and 1 point on a share nine times in ten, but another choice of orbitals often changes a share by 10 to 60% of itself, and typically moves a centre by 0.1 eV, or by 0.3 for an early metal's d and 0.7 for a metal's p."}, "notes": ["Our DFT code projects the states on free atoms' orbitals, made orthogonal by Löwdin's method, and our own script averages over energy, so counts and shares are approximate.", "A shell's centre is the mean energy of the middle 80% of its filled states, over all its element's atoms, and its marks are the means around their 10% and 90% points. Its count includes its share of the bonds, so a formally empty shell has one too.", "Energies are from the Fermi level, and states are counted down to −17 eV. A shell may have gaps between its marks, so its centre is a mean and needn't be a level. Weight in a distant band can pull a mark far out, and the centre too.", "Densities of states are of both spins, and are converged to about 5%, except beside narrow peaks and in dips. Those at the Fermi level are averaged over about 0.1 eV, so beside a steep edge they take in its tail.", "The rest of the states lies in shells that aren't named, such as most elements' outer s, or in no orbital, as between the atoms. Most metals' empty p shells aren't projected on, so their neighbours' counts and shares take in part of that weight.", "These states are calculated without spin–orbit coupling, which would split In 5p."], "values": {"filled_shells": {"In 5s": {"electrons_per_atom": 1.5, "centre_eV": -4.05, "lower_mark_eV": -9.2, "upper_mark_eV": -0.7}, "In 5p": {"electrons_per_atom": 1.2, "centre_eV": null, "lower_mark_eV": null, "upper_mark_eV": -3.4}, "Ti 3d": {"electrons_per_atom": 2.7, "centre_eV": -3.49, "lower_mark_eV": null, "upper_mark_eV": -0.6}, "S 3p": {"electrons_per_atom": 4.6, "centre_eV": -3.72, "lower_mark_eV": -5.5, "upper_mark_eV": -2.0}}, "states_at_the_fermi_level_per_eV_per_atom": 0.32, "mean_states_per_eV_per_atom_in_ranges_from_the_fermi_level": {"−1.5 to 0 eV": 0.2, "−0.3 to 0 eV": 0.24, "0 to 0.3 eV": 0.51, "0 to 1.5 eV": 0.91}, "shares_at_the_fermi_level_percent": {"Ti 3d": 79, "S 3p": 14, "In 5s": 1, "In 5p": 1, "the rest": 5}, "states_at_the_fermi_level_per_eV_per_atom_of_its_element": {"In 5s": 0.057, "In 5p": 0.039, "Ti 3d": 0.83, "S 3p": 0.073}}, "structure": {"cell": {"a": 6.843, "c": 20.576}, "sites": [["In", "3a", 0, 0, 0], ["Ti", "3b", 0, 0, 0.5], ["Ti", "9d", 0.5, 0, 0.5], ["S", "6c", 0, 0, 0.235], ["S", "18h", 0.166, 0.834, 0.0967]], "relaxed_in": "r²SCAN", "starting_structure": "a calculated one from the Alexandria database"}, "ground_state": {"method": "r²SCAN", "program": "our DFT code", "energy_above_hull_meV_per_atom": 13, "magnetic_order": "none"}, "notes_on_the_results": {"notes": ["Part of In 5p lies far down, among the s bands, which pull its lower mark down to −14.0 eV, and can pull its centre too, which comes out at −7.59 eV, so neither is given as a value.", "Part of Ti 3d lies far down, among the s bands, which pull its lower mark down to −8.3 eV, so that isn't given as a value.", "Within 1.5 eV of the Fermi level the density of states, per eV and atom and averaged over about 0.1 eV, is highest (1.82) at +1.30 eV. Within 1.5 eV of the Fermi level it is lowest (0.12) at −0.45 eV.", "The remaining notes are on the crystal's structure and ground state.", "Another structure of this formula, one built by analogy with a form of GaTi₄S₈, in space group F-43m, lies 11 meV per atom below the crystal."]}, "run_times": {"this_property": ["Our DFT code, r²SCAN single point with density of states (13 atoms, 6×6×6 k-mesh, 12×12×12 k-mesh for the density of states): 23 s on 16 vCPUs (AMD EPYC)."]}}